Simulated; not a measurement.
{"formula": "Ca4Al2(CO3)(OH)12·5H2O", "space_group": "P1", "property": "band gap", "method": {"name": "HSE06, without phonons or spin–orbit coupling, but for the values that name the coupling", "program": "dft"}, "notes": ["Coordinates of k are in the reciprocal axes of the conventional cell."], "values": {"band_gap_eV": 6.5, "gap_type": "indirect, but nearly direct", "valence_top_at": "zone-boundary point k = (0.5, 0.5, 0.5)", "conduction_bottom_at": "Γ", "least_direct_gap_eV": 6.52, "least_direct_gap_at": "Γ", "band_gap_with_spin_orbit_eV": 6.5}, "structure": {"cell": {"a": 5.716, "b": 8.35, "c": 9.65, "alpha": 65.93, "beta": 82.24, "gamma": 81.07}, "sites": [["Ca", "1a", 0, 0, 0], ["Ca", "1a", 0.0386, 0.239, 0.611], ["Ca", "1a", 0.5039, 0.5049, 0.4966], ["Ca", "1a", 0.5454, 0.7385, 0.1036], ["Al", "1a", 0.0262, 0.6182, 0.3017], ["Al", "1a", 0.5173, 0.1233, 0.8056], ["H", "1a", -0.0051, 0.5984, 0.8359], ["H", "1a", 0.0025, 0.6216, 0.5596], ["H", "1a", 0.0545, 0.6339, 0.0329], ["H", "1a", 0.0825, 0.2534, 0.121], ["H", "1a", 0.1911, 0.3427, 0.8411], ["H", "1a", 0.2098, 0.878, 0.2984], ["H", "1a", 0.2428, 0.1244, 0.3372], ["H", "1a", 0.2581, 0.6175, 0.7777], ["H", "1a", 0.312, 0.8334, 0.5721], ["H", "1a", 0.3459, 0.3963, 0.2669], ["H", "1a", 0.361, 0.8599, 0.8031], ["H", "1a", 0.4692, 0.4863, 0.9784], ["H", "1a", 0.5092, 0.1275, 0.2949], ["H", "1a", 0.5431, 0.1322, 0.5371], ["H", "1a", 0.4864, 0.1034, 0.0769], ["H", "1a", 0.5804, 0.7617, 0.6176], ["H", "1a", 0.6811, 0.3903, 0.8], ["H", "1a", 0.7212, 0.4089, 0.0355], ["H", "1a", 0.7095, 0.8374, 0.3437], ["H", "1a", 0.8377, 0.9098, 0.7586], ["H", "1a", 0.849, 0.3566, 0.308], ["H", "1a", 0.8803, 0.147, 0.2315], ["C", "1a", 0.9028, 0.945, 0.5038], ["O", "1a", 0.0891, 0.5498, 0.508], ["O", "1a", 0.1004, 0.006, 0.4983], ["O", "1a", 0.1538, 0.5522, 0.8683], ["O", "1a", 0.1774, 0.8315, 0.2277], ["O", "1a", 0.2075, 0.2311, 0.83], ["O", "1a", 0.3368, 0.5085, 0.2762], ["O", "1a", 0.3587, 0.1808, 0.2499], ["O", "1a", 0.3689, 0.9094, 0.8763], ["O", "1a", 0.4209, 0.7248, 0.6188], ["O", "1a", 0.4538, 0.1919, 0.5977], ["O", "1a", 0.5838, 0.053, 0.0117], ["O", "1a", 0.6257, 0.5186, 0.9755], ["O", "1a", 0.6662, 0.3372, 0.7303], ["O", "1a", 0.7158, 0.733, 0.3225], ["O", "1a", 0.7636, 0.0273, 0.3957], ["O", "1a", 0.8265, 0.0106, 0.7854], ["O", "1a", 0.8462, 0.8053, 0.6168], ["O", "1a", 0.8751, 0.4059, 0.378], ["O", "1a", 0.9253, 0.2227, 0.1223], ["O", "1a", 0.9588, 0.687, 0.0968]], "relaxed_in": "r²SCAN+rVV10", "starting_structure": "a measured one from the Crystallography Open Database"}, "ground_state": {"method": "r²SCAN+rVV10", "program": "dft", "energy_above_hull_meV_per_atom": 0, "band_gap_eV": 5.17, "magnetic_order": "none"}, "notes_on_the_results": {"notes": ["Spin–orbit coupling doesn't change the gap in r²SCAN on this structure, and so is taken not to change HSE06's."], "on_the_method": {"known_error": "In our tests on 19 crystals other than halides to which it gave over 6 eV, HSE06 missed the measured gap, mostly an edge of absorption, by 0.65 eV on average, and was usually too narrow."}}, "run_times": {"this_property": ["HSE06 single point with band energies (49 atoms, 18 k-points, bands at 6 k-points): 67 s on 16 vCPUs (AMD EPYC).", "r²SCAN single point, 2 runs (49 atoms): 12 s (24 k-points) and 29 s (96 k-points) on 16 vCPUs (AMD EPYC).", "r²SCAN single point with band energies, 2 runs (49 atoms, 24 k-points): 23 s (bands at 29 k-points) and 53 s (bands at 116 k-points) on 16 vCPUs (AMD EPYC).", "r²SCAN+SOC single point with band energies (49 atoms, 24 k-points, with a search for the band edges over many further k-points): 2.5 min on 16 vCPUs (AMD EPYC).", "Together these used 90 vCPU-minutes.", "Of these, the runs added for a study of the band edges with spin–orbit coupling (methods run: r²SCAN, r²SCAN+SOC) used 72 vCPU-minutes.", "A calculation may also rest on runs that weren't added for it."]}}